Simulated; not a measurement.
{"formula": "YRhPt2Si2", "space_group": "P-3m1", "property": "orbital make-up of the electronic states", "method": {"name": "r²SCAN, with Löwdin's projections of the states", "program": "our DFT code", "known_error": "In our tests on 61 crystals, our DFT code and VASP agreed within 0.05 eV on a centre and 1 point on a share nine times in ten, but another choice of orbitals often changes a share by 10 to 60% of itself, and typically moves a centre by 0.1 eV, or by 0.3 for an early metal's d and 0.7 for a metal's p."}, "notes": ["Our DFT code projects the states on free atoms' orbitals, made orthogonal by Löwdin's method, and our own script averages over energy, so counts and shares are approximate.", "A shell's centre is the mean energy of the middle 80% of its filled states, over all its element's atoms, and its marks are the means around their 10% and 90% points. Its count includes its share of the bonds, so a formally empty shell has one too.", "Energies are from the Fermi level, and states are counted down to −12 eV, or −17 for Y 4d and Si 3p. A shell may have gaps between its marks, so its centre is a mean and needn't be a level. Weight in a distant band can pull a mark far out, and the centre too.", "Densities of states are of both spins, and are converged to about 5%, except beside narrow peaks and in dips. Those at the Fermi level are averaged over about 0.1 eV, so beside a steep edge they take in its tail.", "The rest of the states lies in shells that aren't named, such as most elements' outer s, or in no orbital, as between the atoms. Most metals' empty p shells aren't projected on, so their neighbours' counts and shares take in part of that weight.", "The d shell of Y is wide enough to take in part of the neighbours' states, so its weight in the filled states and at the Fermi level can be too high.", "These states are calculated without spin–orbit coupling, which would split Pt 5d."], "values": {"filled_shells": {"Y 4d": {"electrons_per_atom": 2.0, "centre_eV": -2.59, "lower_mark_eV": -7.0, "upper_mark_eV": -0.4}, "Rh 4d": {"electrons_per_atom": 8.4, "centre_eV": -2.72, "lower_mark_eV": -6.0, "upper_mark_eV": -1.0}, "Pt 5d": {"electrons_per_atom": 8.9, "centre_eV": -4.39, "lower_mark_eV": -6.5, "upper_mark_eV": -2.2}, "Si 3p": {"electrons_per_atom": 2.9, "centre_eV": -4.42, "lower_mark_eV": -7.4, "upper_mark_eV": -0.8}}, "states_at_the_fermi_level_per_eV_per_atom": 0.31, "mean_states_per_eV_per_atom_in_ranges_from_the_fermi_level": {"−1.5 to 0 eV": 0.5, "−0.3 to 0 eV": 0.4, "0 to 0.3 eV": 0.26, "0 to 1.5 eV": 0.36}, "shares_at_the_fermi_level_percent": {"Si 3p": 27, "Rh 4d": 23, "Y 4d": 20, "Pt 5d": 15, "the rest": 15}, "states_at_the_fermi_level_per_eV_per_atom_of_its_element": {"Y 4d": 0.38, "Rh 4d": 0.43, "Pt 5d": 0.14, "Si 3p": 0.26}}, "structure": {"cell": {"a": 4.131, "c": 6.75}, "sites": [["Y", "1a", 0, 0, 0], ["Rh", "1b", 0, 0, 0.5], ["Pt", "2d", "1/3", "2/3", 0.2868], ["Si", "2d", "1/3", "2/3", 0.6721]], "relaxed_in": "r²SCAN", "starting_structure": "a calculated one from the Alexandria database"}, "ground_state": {"method": "r²SCAN", "program": "our DFT code", "energy_above_hull_meV_per_atom": 57, "magnetic_order": "none"}, "notes_on_the_results": {"notes": ["Within 1.5 eV of the Fermi level the density of states, per eV and atom and averaged over about 0.1 eV, is highest (0.89) at the lower end of that range. Within 1.5 eV of the Fermi level it is lowest (0.19) at +0.70 eV."]}, "run_times": {"this_property": ["Our DFT code, r²SCAN single point with density of states (6 atoms, 600 k-points, 3,240-point k-mesh for the density of states): 8 s on 16 vCPUs (AMD EPYC)."]}}